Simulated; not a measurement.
{"material": "AlN with Ca on 8.33% of the cation sites and Hf on 8.33% of the cation sites, stress-free", "wanted": "its permittivity, stiffness and piezoelectric constants", "series": ["AlN with 4 X on cation sites and 4 Hf on cation sites, in a cell of 48 formula units, stress-free: the element X changes", "AlN with 4 Ca on cation sites and 4 X on cation sites, in a cell of 48 formula units, stress-free: the element X changes", "AlN with n Ca on cation sites and n Hf on cation sites, in a cell of 48 formula units, stress-free: the number n changes", "Wurtzites with 4 Ca on cation sites and 4 Hf on cation sites, in a cell of 48 formula units, stress-free: the host changes"], "method": "Plane-wave PAW DFT in our DFT code, at 0 K, in a neutral periodic cell of 48 formula units, Al40Ca4Hf4N48, with a smooth cutoff centred at 570 eV (510 in HSE06). Structures were searched with the learned potential PET-MAD, and relaxed on the forces of r²SCAN+rVV10. The cations are in one fixed quasi-random arrangement. The cell's a and c are relaxed, and it keeps its hexagonal shape. Values in r²SCAN, PBEsol, LDA and HSE06 are each relaxed again in that functional, on its own lattice. Gaps are between the last filled and the first empty level on four k-points that include Γ, after a search for lower electronic states. Optical permittivities and Born charges are by perturbation theory, on k-points that our DFT code refines. The ions' harmonic response, the stiffness and the Berry phases are by finite differences on the k-point (¼, ¼, ¼), and in HSE06 on those four points.", "definitions": "Permittivities are relative and at fixed strain, stiffnesses are at fixed field, and piezoelectric constants are the proper ones. All are those of one domain, with no part from moving walls, hopping defects or a change of phase. Axis 3 is c, from a cation to the anion that it bonds along c, and the tensors are averaged about it. d33f = e33/C33 and e31f = e31 − e33·C13/C33 are a clamped film's, kt² = e33²/(e33² + ε₀·ε33·C33), and the sound speed is the longitudinal one at open circuit. The effective polar frequency is that at which one vibration with all the Born charges' strength would give the ions' part of the permittivity. The shifts are means along axis 3, for a field or a strain along it, and linearity is tested only there. Coordinations are Hoppe's effective ones.", "known_errors": ["Mean errors of r²SCAN+rVV10 against measurements at room temperature, with marks that were set beforehand: undoped wurtzites' stiffness, 5% on 15 values (mark 10%); undoped wurtzites' piezoelectric constants, 17% on 6 values (mark 20%); undoped wurtzites' static permittivity, 8% on 5 values (mark 15%); AlScN's stiffness, 5% on 14 values (mark 10%) and 8% on 6 changes with doping (mark 50%); AlScN's piezoelectric constants e, 10% on 11 values (mark 20%) and 22% on 2 changes with doping (mark 50%); AlScN's piezoelectric constants d, 13% on 7 values (mark 30%); d33 in wurtzite alloys other than AlScN, 57% on 4 values (mark 30%), which misses; their gain in d33, 37% on 6 changes with doping (mark 50%); AlN alloys' coupling, 36% on 7 values (mark 30%) and 65% on 2 changes with doping (mark 50%), which misses; AlN alloys' sound speed, 6% on 5 values (mark 7%) and 20% on 3 changes with doping (mark 50%); AlN alloys' static permittivity, 19% on 8 values (mark 20%); wurtzites' optical permittivity, 12% on 11 values (mark 10%) and 37% on 5 changes with doping (mark 50%), which misses.", "For AlN and its alloys alone, the sizes were off by these amounts: static permittivity −35 to +15% (9 values); constants e −13 to +24% (14 values); constants d −22 to +28% (9 values); coupling −4 to +94% (7 values); stiffness −16 to +14% (19 values); optical permittivity −6 to −3% (3 values).", "Most alloys' measured values are films' or resonators', and laboratories differ by up to about half, so that error may not all be the method's. Strained films, GaN's piezoelectric constants and hosts other than AlN, GaN and ZnO weren't checked against measurements.", "Against denser k-meshes, in three alloys, the semilocal permittivities, stiffnesses and e33 moved by 0.2% at most, and the shears' e by under 2%.", "In 8 polar cells VASP, along our DFT code's patterns of shifts, differed on average by 12.6% in the ions' part of ε33, 1.2% in e33 and 0.3% in C33.", "In 12 nitride alloys, the standard deviation between two or three quasi-random arrangements was 0 to 8% in e33, 1 to 12% in d33f and 0 to 5% in ε33."], "phases": {"wurtzite": {"static_permittivity_33": {"r²SCAN+rVV10": 10.94, "r²SCAN": 10.98, "PBEsol": 11.74, "LDA": 11.46, "HSE06": 10.92}, "static_permittivity_11": {"r²SCAN+rVV10": 8.72, "r²SCAN": 8.74, "PBEsol": 9.27, "LDA": 9.08, "HSE06": 8.64}, "optical_permittivity_33": {"r²SCAN+rVV10": 4.83, "r²SCAN": 4.81, "PBEsol": 5.29, "LDA": 5.21, "HSE06": 4.67}, "optical_permittivity_11": {"r²SCAN+rVV10": 4.6, "r²SCAN": 4.58, "PBEsol": 5.01, "LDA": 4.94, "HSE06": 4.46}, "e33_C_per_m2": {"r²SCAN+rVV10": 1.73, "r²SCAN": 1.67, "PBEsol": 1.83, "LDA": 1.91, "HSE06": 1.74}, "e31_C_per_m2": {"r²SCAN+rVV10": -0.65, "r²SCAN": -0.62, "PBEsol": -0.68, "LDA": -0.71, "HSE06": -0.64}, "e15_C_per_m2": {"r²SCAN+rVV10": -0.35, "r²SCAN": -0.33, "PBEsol": -0.36, "LDA": -0.38, "HSE06": -0.34}, "d33_pm_per_V": {"r²SCAN+rVV10": 8.9, "r²SCAN": 8.5, "PBEsol": 10.7, "LDA": 10.8, "HSE06": 9.1}, "d31_pm_per_V": {"r²SCAN+rVV10": -3.6, "r²SCAN": -3.4, "PBEsol": -4.3, "LDA": -4.4, "HSE06": -3.6}, "d15_pm_per_V": {"r²SCAN+rVV10": -3.4, "r²SCAN": -3.2, "PBEsol": -3.9, "LDA": -3.9, "HSE06": -3.3}, "d33f_pm_per_V": {"r²SCAN+rVV10": 5.96, "r²SCAN": 5.76, "PBEsol": 6.88, "LDA": 6.91, "HSE06": 6.08}, "e31f_C_per_m2": {"r²SCAN+rVV10": -1.35, "r²SCAN": -1.28, "PBEsol": -1.48, "LDA": -1.56, "HSE06": -1.36}, "thickness_coupling_kt2_percent": {"r²SCAN+rVV10": 9.6, "r²SCAN": 9.0, "PBEsol": 10.8, "LDA": 11.5, "HSE06": 9.9}, "C33_GPa": {"r²SCAN+rVV10": 290, "r²SCAN": 290, "PBEsol": 265, "LDA": 276, "HSE06": 286}, "C11_GPa": {"r²SCAN+rVV10": 331, "r²SCAN": 330, "PBEsol": 309, "LDA": 324, "HSE06": 331}, "C12_GPa": {"r²SCAN+rVV10": 140, "r²SCAN": 136, "PBEsol": 135, "LDA": 143, "HSE06": 139}, "C13_GPa": {"r²SCAN+rVV10": 118, "r²SCAN": 115, "PBEsol": 116, "LDA": 123, "HSE06": 118}, "C44_GPa": {"r²SCAN+rVV10": 101, "r²SCAN": 101, "PBEsol": 93, "LDA": 97, "HSE06": 102}, "sound_speed_along_c_km_per_s": {"r²SCAN+rVV10": 8.9, "r²SCAN": 8.89, "PBEsol": 8.58, "LDA": 8.68, "HSE06": 8.86}, "gap_eV": {"r²SCAN+rVV10": 2.89, "r²SCAN": 2.91, "PBEsol": 2.48, "LDA": 2.46, "HSE06": 3.73}, "lattice_constants_A": {"r²SCAN+rVV10": [3.203, 5.043], "r²SCAN": [3.207, 5.053], "PBEsol": [3.21, 5.045], "LDA": [3.185, 5.001], "HSE06": [3.206, 5.04]}, "what_explains_them_in_r²SCAN+rVV10": {"c_over_a": 1.575, "mean_u": 0.3866, "least_and_most_buckling_of_a_column_A": [0.25, 0.67], "volume_per_cation_site_A3": 22.4, "density_g_per_cm3": 4.055, "by_element": {"Al": {"coordination": 3.9, "bond_A": 1.901, "bader_charge_e": 2.49, "born_charge_11_33_e": [2.57, 2.72], "shift_against_N_pm_per_MV_per_cm": 0.25, "shift_against_N_pm_per_percent_of_strain": 0.89}, "Ca": {"coordination": 4.0, "bond_A": 2.249, "bader_charge_e": 1.43, "born_charge_11_33_e": [2.16, 2.32], "shift_against_N_pm_per_MV_per_cm": 0.32, "shift_against_N_pm_per_percent_of_strain": 2.49}, "Hf": {"coordination": 4.1, "bond_A": 2.051, "bader_charge_e": 2.33, "born_charge_11_33_e": [3.55, 4.07], "shift_against_N_pm_per_MV_per_cm": 0.36, "shift_against_N_pm_per_percent_of_strain": 1.81}, "N": {"coordination": 3.7, "bond_A": 1.917, "bader_charge_e": -2.39, "born_charge_11_33_e": [-2.62, -2.8]}}, "largest_shear_stress_that_the_held_shape_leaves_GPa": 0.8, "effective_polar_frequency_11_33_per_cm": [618, 541], "ions'_part_of_the_permittivity_33": {"linear": 6.11, "between fields of ±1 MV/cm": 6.11}, "with_the_ions_clamped": {"e33_C_per_m2": -0.46, "C33_GPa": 420}, "ions'_part_of_e33_C_per_m2": {"linear": 2.19, "between strains of ±0.5%": 2.19}}}}, "changes": {"from": "AlN, stress-free", "the wurtzite phase's static permittivity along c": {"r²SCAN+rVV10": 1.79, "r²SCAN": 1.81, "PBEsol": 1.95, "LDA": 1.93, "HSE06": 1.77, "methods_agree_on_the_sign": "yes"}, "the wurtzite phase's e33, in C/m²": {"r²SCAN+rVV10": 0.22, "r²SCAN": 0.21, "PBEsol": 0.24, "LDA": 0.27, "HSE06": 0.21, "methods_agree_on_the_sign": "yes"}, "the wurtzite phase's d33 with its plane clamped, in pm/V": {"r²SCAN+rVV10": 2.04, "r²SCAN": 1.95, "PBEsol": 2.4, "LDA": 2.48, "HSE06": 2.06, "methods_agree_on_the_sign": "yes"}, "the wurtzite phase's thickness coupling kt², in %": {"r²SCAN+rVV10": 2.8, "r²SCAN": 2.6, "PBEsol": 3.2, "LDA": 3.6, "HSE06": 2.8, "methods_agree_on_the_sign": "yes"}, "the wurtzite phase's C33, in GPa": {"r²SCAN+rVV10": -94, "r²SCAN": -94, "PBEsol": -89, "LDA": -95, "HSE06": -95, "methods_agree_on_the_sign": "yes"}}, "r²SCAN+rVV10_structure_of_the_wurtzite_phase": {"cell_A": [[9.609, 0.0, 0.0], [0.0, 11.095, 0.0], [0.0, 0.0, 10.087]], "fractional_positions": {"Al": "0.0008 0.9992 0.9989; 0.1638 0.2466 0.9961; 0.0006 0.1620 0.2491; 0.1601 0.4062 0.2500; 0.9967 0.9986 0.5018; 0.1594 0.2509 0.5008; 0.9971 0.1655 0.7488; 0.1613 0.4087 0.7497; 0.0072 0.5028 0.9940; 0.1576 0.7555 0.0033; 0.0012 0.6719 0.2556; 0.1587 0.9247 0.2508; 0.9948 0.5013 0.5090; 0.1550 0.7574 0.5032; 0.9981 0.6686 0.7494; 0.1590 0.9192 0.7546; 0.3296 0.9974 0.9966; 0.5005 0.2533 0.0042; 0.3306 0.1730 0.2448; 0.5044 0.4033 0.2487; 0.5033 0.2455 0.4959; 0.3316 0.1573 0.7531; 0.3287 0.4911 0.0152; 0.4986 0.7513 0.9995; 0.5055 0.9285 0.2567; 0.5089 0.7557 0.5069; 0.4975 0.9157 0.7516; 0.8322 0.2519 0.9909; 0.6684 0.1596 0.2556; 0.6723 0.9968 0.5049; 0.8343 0.2462 0.5041; 0.6654 0.1655 0.7433; 0.8382 0.4185 0.7537; 0.6645 0.5006 0.9963; 0.8433 0.7510 0.9943; 0.8374 0.9237 0.2565; 0.6767 0.5009 0.5100; 0.8378 0.7527 0.5078; 0.6758 0.6720 0.7507; 0.8411 0.9150 0.7492", "Ca": "0.3322 0.0096 0.4949; 0.5041 0.4027 0.7506; 0.3298 0.6678 0.7589; 0.6676 0.0039 0.9861", "Hf": "0.3271 0.6721 0.2306; 0.3294 0.4912 0.4816; 0.8402 0.4130 0.2442; 0.6717 0.6743 0.2475", "N": "0.9973 0.0037 0.1887; 0.1590 0.2480 0.1848; 0.9975 0.1648 0.4396; 0.1391 0.4114 0.4347; 0.9984 0.0050 0.6900; 0.1629 0.2444 0.6924; 0.9970 0.1663 0.9390; 0.1678 0.4137 0.9428; 0.0139 0.5091 0.1857; 0.1498 0.7620 0.1917; 0.9958 0.6622 0.4428; 0.1408 0.9093 0.4314; 0.0015 0.4993 0.6973; 0.1414 0.7632 0.6863; 0.0044 0.6639 0.9399; 0.1634 0.9170 0.9475; 0.3319 0.0034 0.1983; 0.5061 0.2423 0.1929; 0.3287 0.2067 0.4251; 0.5242 0.4128 0.4412; 0.3264 0.9938 0.7162; 0.4946 0.2149 0.6746; 0.3338 0.1685 0.9464; 0.4951 0.4214 0.9747; 0.3312 0.4828 0.2146; 0.5030 0.7674 0.1889; 0.3329 0.6787 0.4435; 0.5238 0.9078 0.4384; 0.3097 0.4838 0.6725; 0.5244 0.7578 0.6883; 0.3273 0.6604 0.9967; 0.4754 0.9017 0.9362; 0.6724 0.9999 0.2098; 0.8333 0.2387 0.1855; 0.6722 0.1647 0.4439; 0.8352 0.4145 0.4467; 0.6728 0.9980 0.7006; 0.8344 0.2534 0.6915; 0.6632 0.2001 0.9253; 0.8380 0.4217 0.9505; 0.6609 0.4974 0.1893; 0.8472 0.7581 0.1883; 0.6732 0.6643 0.4478; 0.8354 0.9144 0.4466; 0.6918 0.5123 0.6929; 0.8373 0.7510 0.6936; 0.6688 0.6682 0.9504; 0.8601 0.9043 0.9323"}}, "run_times": ["one phase's search with PET-MAD, and its r²SCAN+rVV10 relaxations in our DFT code, 2 runs (96 atoms): 186 to 216 s each on 8 vCPUs (AMD EPYC).", "r²SCAN+rVV10 relaxations and responses to fields and strains, for 1 phase, in our DFT code (96 atoms): 920 s on 16 vCPUs (AMD EPYC).", "the phases relaxed again in r²SCAN, in our DFT code, with steps from PET-MAD (96 atoms): 53 s on 8 vCPUs (AMD EPYC).", "r²SCAN relaxations and responses to fields and strains, for 1 phase, in our DFT code (96 atoms): 652 s on 16 vCPUs (AMD EPYC).", "the phases relaxed again in PBEsol, in our DFT code, with steps from PET-MAD (96 atoms): 48 s on 8 vCPUs (AMD EPYC).", "PBEsol relaxations and responses to fields and strains, for 1 phase, in our DFT code (96 atoms): 341 s on 16 vCPUs (AMD EPYC).", "the phases relaxed again in LDA, in our DFT code, with steps from PET-MAD (96 atoms): 43 s on 8 vCPUs (AMD EPYC).", "LDA relaxations and responses to fields and strains, for 1 phase, in our DFT code (96 atoms): 311 s on 16 vCPUs (AMD EPYC).", "HSE06 relaxations and responses to fields and strains, for 1 phase, in our DFT code (96 atoms): 132 s on one H200."]}